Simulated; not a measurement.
{"formula": "Nb2C", "space_group": "P-31m", "property": "surface energy and work function", "of": {"face": "(0 0 0 1)", "terminations": ["C, with 3 Nb at 1.23 Å beneath it as cut", "3 Nb, with 2 C at 1.24 Å beneath it as cut"]}, "method": {"name": "r²SCAN on a slab", "program": "dft", "known_error": "In our r²SCAN tests, work functions were 0.2 eV too low on average and up to 0.7 (37 faces of 16 crystals), and five elements' mean surface energies within 21% of measurement; compounds' are untested."}, "notes": ["The surface stress is rough: in our test on one face of a metal, it went from 0.8 to 1.9 N/m with the mesh and the thickness.", "The cut breaks 35.2 Nb–Nb (3.03 to 3.07 Å) and 11.7 Nb–C (2.21 Å) bonds per nm², for the two new faces together.", "The slab's two sides differ, so its energy and stress are their means, and any pair of numbers is in the order of the terminations.", "The slab is bare and stoichiometric. A learned potential (PET-OMat) chose its cut and starting positions, from which r²SCAN relaxed it, with its middle held. A reconstruction may have been missed, and no other thickness was tried."], "caution": "The crystal's structure or ground state is in some doubt; see the notes after the results.", "structure": {"cell": {"a": 5.431, "c": 4.949}, "sites": [["Nb", "6k", 0.3376, 0, 0.2491], ["C", "1a", 0, 0, 0], ["C", "2d", "1/3", "2/3", 0.5]], "relaxed_in": "r²SCAN", "starting_structure": "a calculated one from the Materials Cloud three-dimensional crystals database, as copied in the data set Massive Atomic Diversity", "slab": {"atoms": 27, "thickness_A": 14.8, "surface_cell": {"a": 5.43, "b": 5.43, "gamma": 120.0}}}, "values": {"mean_surface_energy_J_per_m2": 3.28, "work_function_eV": [4.63, 4.49], "mean_tensile_surface_stress_averaged_over_directions_N_per_m": 1.6, "outer_atoms_move_out_from_slab_middle_A": [{"C": -0.37}, {"Nb": -0.05}]}, "ground_state": {"method": "r²SCAN", "program": "dft", "energy_above_hull_meV_per_atom": 21, "magnetic_order": "none"}, "notes_on_the_results": {"notes": ["Another cut of this face gives 3.24 J/m².", "The remaining notes are on the crystal's structure and ground state.", "The crystal lies 21 meV per atom above another structure of this formula, one from the Materials Project in space group Pnma."]}, "run_times": {"this_property": ["The learned potential PET-OMat, first guess at the structure, which DFT may not use (9 atoms): 12 s on 4 vCPUs (AMD EPYC).", "The learned potential PET-OMat, screening and relaxations of candidate slabs, 3 runs (at most 112 atoms): from 39 s (1 face) to 5.3 min (12 faces) on 16 vCPUs, summing to 7.3 min.", "r²SCAN relaxation in a fixed cell, 5 runs (cell with vacuum): from 22 s (27 atoms, 49 k-points, 5 steps) to 95 s (54 atoms, 28 k-points, 6 steps) on 16 vCPUs (AMD EPYC), summing to 4.8 min.", "r²SCAN single point, 9 runs: from 20 s (27 atoms, 100 k-points, cell with vacuum) to 91 s (54 atoms, 60 k-points, cell with vacuum) on 16 vCPUs, summing to 6.9 min.", "r²SCAN single point (9 atoms, 1,400 k-points): 22 s on 4 vCPUs (AMD EPYC).", "Together these used 5.1 vCPU-hours.", "These runs were for 5 cuts of its faces together."]}}